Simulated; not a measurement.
{"formula": "CaSeF6", "space_group": "R-3", "property": "elastic stiffness", "method": {"name": "r²SCAN, from the stresses under strains of about 1% with the atoms relaxed, at 0 K", "program": "dft", "known_error": "In our tests of r²SCAN on semiconductors and insulators without moments, the bulk modulus was typically 6% from the measured one (167 crystals), and the shear modulus 4%, mostly too high (57)."}, "notes": ["The constants are the independent ones, in Voigt's notation, with x along a and y in the plane of a and b.", "The first three moduli are a polycrystal's, as Hill's means of Reuss's and Voigt's bounds, and they give the sound speeds and the Debye temperature. The hydrostatic bulk modulus is a single crystal's, in the limit of zero pressure. The minimum conductivity is Cahill's estimate of what vibrations alone would carry in the same solid fully disordered, at high temperature, and isn't the crystal's.", "An elastically stable crystal can still have unstable vibrations.", "The remaining notes are on the crystal's structure and ground state.", "The gap of a halide in r²SCAN is typically 25 to 35% too narrow, by our tests."], "caution": "Some of these results are doubtful; see the notes after them.", "values": {"bulk_modulus_GPa": 11.6, "shear_modulus_GPa": 14.4, "young_modulus_GPa": 30.5, "poisson_ratio": 0.06, "elastically_stable": true, "elastic_constants_GPa": {"C11": 25.8, "C12": -7.9, "C13": 13.1, "C33": 44.8, "C44": 28.9, "C14": -14.0, "C15": -7.3}, "density_g_per_cm3": 3.13, "hydrostatic_bulk_modulus_GPa": 8.3, "bulk_modulus_bounds_GPa": [8.3, 14.8], "shear_modulus_bounds_GPa": [8.6, 20.1], "universal_anisotropy_index": 7.4, "bulk_over_shear_modulus": 0.8, "young_moduli_along_x_y_z_GPa": [12.6, 12.6, 25.6], "linear_compressibilities_along_x_y_z_per_TPa": [69.1, 69.1, -18.1], "longitudinal_sound_speed_km_per_s": 3.13, "transverse_sound_speed_km_per_s": 2.14, "mean_sound_speed_km_per_s": 2.33, "debye_temperature_K": 279, "minimum_lattice_thermal_conductivity_W_per_m_K": 0.67}, "structure": {"cell": {"a": 5.38, "c": 14.779}, "sites": [["Ca", "3a", 0, 0, 0], ["Se", "3b", 0, 0, 0.5], ["F", "18f", 0.03, 0.385, 0.2432]], "relaxed_in": "r²SCAN", "starting_structure": "a calculated one, made by putting other elements into a structure from the Materials Project or the Crystallography Open Database and relaxing it with the learned potential PET-OMat"}, "ground_state": {"method": "r²SCAN", "program": "dft", "energy_above_hull_meV_per_atom": 114, "magnetic_order": "none"}, "notes_on_the_results": {"notes": ["The crystal is so anisotropic that its polycrystal's moduli are only a rough guide."]}, "run_times": {"this_property": ["r²SCAN relaxation in a fixed cell for the elastic constants, 4 runs (8 atoms, 196 k-points, 4 steps): 11 to 13 s each on 16 vCPUs (AMD EPYC), summing to 49 s.", "r²SCAN relaxation in a fixed cell for the elastic constants (8 atoms, 196 k-points, 1 step): 8 s on 4 vCPUs (AMD EPYC).", "Together these used 14 vCPU-minutes."]}}